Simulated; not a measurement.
{"formula": "Cu4AuAl", "space_group": "C2/m", "property": "plasma frequency and Fermi velocity", "method": {"name": "r²SCAN", "program": "The DFT code and BoltzTraP2 26.3.1", "known_error": "In our tests on 28 metals, its plasma frequencies missed the measured ones by 13% in the median and were mostly too high, most of all in the magnets Fe and FeSn, at 1.7 and 2.6 times the measured."}, "notes": ["BoltzTraP2 interpolated the bands from 741 irreducible k-points. The sums over the Fermi surface are at 300 K, without spin–orbit coupling. The plasma frequency is Drude's, unscreened. All electrons are taken to have one mean free path λ, which isn't calculated. Correlations that make electrons heavier are left out."], "structure": {"cell": {"a": 8.393, "b": 3.696, "c": 5.298, "beta": 109.02}, "sites": [["Cu", "4i", 0.3256, 0, 0.6573], ["Cu", "4i", 0.3351, 0, 0.1775], ["Au", "2a", 0, 0, 0], ["Al", "2c", 0, 0, 0.5]], "relaxed_in": "r²SCAN", "starting_structure": "a calculated one from the Alexandria database"}, "values": {"plasma_frequency_eV": 7.95, "rms_fermi_velocity_1e5_m_per_s": 10.3, "resistivity_times_mean_free_path_1e-16_ohm_m2": 8.33, "lowest_plasma_frequency_eV": 7.81, "highest_plasma_frequency_eV": 8.18, "resistivity_times_mean_free_path_along_best_axis_1e-16_ohm_m2": 7.98, "resistivity_times_mean_free_path_along_worst_axis_1e-16_ohm_m2": 8.63}, "ground_state": {"method": "r²SCAN", "program": "dft", "energy_above_hull_meV_per_atom": 13, "magnetic_order": "none"}, "notes_on_the_results": {"notes": ["The plasma frequency is 8.18 eV at 11° from a, 7.86 along b and 7.81 at 11° from the normal to the ab plane, with a root mean square of 7.95. On their own k-mesh, these sums have 0.29 states per eV and atom at the Fermi level.", "The resistivity times λ is 7.98 × 10⁻¹⁶ Ω m² along a, 8.41 along b and 8.63 normal to the ab plane, with a harmonic mean of 8.33."]}, "run_times": {"this_property": ["r²SCAN single point with band energies (6 atoms, 576 k-points, bands at 262 k-points): 21 s on 4 vCPUs (AMD EPYC).", "r²SCAN single point with band energies, 2 runs (6 atoms, 576 k-points): 8 s (bands at 320 k-points) and 10 s (bands at 741 k-points) on 16 vCPUs (AMD EPYC).", "BoltzTraP2, band interpolation and Boltzmann transport, 2 runs (6 atoms, 4 bands): 9 s (262 irreducible k-points) and 11 s (741 irreducible k-points) on 4 vCPUs (AMD EPYC).", "Together these used 7.5 vCPU-minutes."]}}